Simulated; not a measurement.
{"series": "Capture at the levels of Pt_Si in β-Si₃N₄", "what_changes": "the charge", "about": "These values are gathered from the members' own records, and the series may have further members that aren't given here. A pair of members is compared in the methods that have both. The methods disagree on it if two put it in opposite orders, each by more than any stated margin, and it's otherwise too close to tell if one is within that margin. Signs are counted likewise. A percentage is null where the mean size is within the margin. Agreement between methods doesn't show that they're right.", "quantities": [{"quantity": "the level above the valence band, in eV", "methods_and_checks": ["DFT, in supercells of 120 to 224 sites, with the screened hybrid HSE06, r²SCAN with 1/ε∞ of exact exchange (DD-r²SCAN), the middle-range hybrid HISS and plain r²SCAN. Each has its own band edges and its own curves, along the line between the two charges' minima. A small v is a vacancy. HSE06's levels passed their lab check, missing 55 measured ones, mostly in Si, Ge and GaN, by 0.13 eV on average (10% of the gap), while HISS's and r²SCAN's failed it. HSE06's differences within a host missed by 0.14 eV, nearly their own mean size, its only three in oxides were about 0.4 eV too shallow, and no gate oxide or silicon nitride was checked."], "members": [{"member": "(+1/0)", "note": "Its own record has further notes.", "HSE06": 0.83, "DD-r²SCAN": 1.34, "HISS": 1.13, "r²SCAN": 0.49}, {"member": "(0/-1)", "note": "Its own record has further notes.", "HSE06": 2.06, "DD-r²SCAN": 2.44, "HISS": 2.37, "r²SCAN": 1.58}, {"member": "(-1/-2)", "note": "Its own record has further notes.", "HSE06": 3.22, "DD-r²SCAN": 3.79, "HISS": 3.73, "r²SCAN": 2.68}, {"member": "(-2/-3)", "note": "Its own record has further notes.", "HSE06": 3.67, "DD-r²SCAN": 4.21, "HISS": 4.32}, {"member": "(-3/-4)", "note": "Its own record has further notes.", "HSE06": 4.34, "DD-r²SCAN": 4.95, "HISS": 5.04, "r²SCAN": 3.64}]}, {"quantity": "the mean of the two charges' relaxation energies, in eV", "methods_and_checks": ["DFT, in supercells of 120 to 224 sites, with the screened hybrid HSE06, r²SCAN with 1/ε∞ of exact exchange (DD-r²SCAN), the middle-range hybrid HISS and plain r²SCAN. Each has its own band edges and its own curves, along the line between the two charges' minima. A small v is a vacancy. These missed their lab check: 20 in HSE06, mostly in GaN, were too large by 0.17 eV on average (53% of their mean), as an offset and not a factor, though changes within a host were good to 28%."], "members": [{"member": "(+1/0)", "note": "Its own record has further notes.", "HSE06": 0.6, "DD-r²SCAN": 0.64, "HISS": 0.66, "r²SCAN": 0.54}, {"member": "(0/-1)", "note": "Its own record has further notes.", "HSE06": 0.79, "DD-r²SCAN": 0.83, "HISS": 0.87, "r²SCAN": 0.74}, {"member": "(-1/-2)", "note": "Its own record has further notes.", "HSE06": 0.86, "DD-r²SCAN": 0.9, "r²SCAN": 0.89}, {"member": "(-2/-3)", "note": "Its own record has further notes.", "HSE06": 1.16, "DD-r²SCAN": 1.2, "HISS": 1.22, "r²SCAN": 1.15}, {"member": "(-3/-4)", "note": "Its own record has further notes.", "HSE06": 1.13, "DD-r²SCAN": 1.2, "HISS": 1.24, "r²SCAN": 1.06}]}, {"quantity": "the classical barrier to capturing an electron, in eV, where the level is in the gap and the curves give one under 2.5", "methods_and_checks": ["DFT, in supercells of 120 to 224 sites, with the screened hybrid HSE06, r²SCAN with 1/ε∞ of exact exchange (DD-r²SCAN), the middle-range hybrid HISS and plain r²SCAN. Each has its own band edges and its own curves, along the line between the two charges' minima. A small v is a vacancy. These missed their lab check: half of 16 in HSE06 were 0.12 to 2.3 eV where the measured activation energy is under 0.09, so a high one doesn't show that the real capture is slow."], "members": [{"member": "(+1/0)", "note": "Its own record has further notes. HSE06's is over 2.5."}, {"member": "(0/-1)", "note": "Its own record has further notes. HSE06's is not found, as the level stops moving."}, {"member": "(-1/-2)", "note": "Its own record has further notes. HISS's rests on an extended curve."}, {"member": "(-2/-3)", "note": "Its own record has further notes."}, {"member": "(-3/-4)", "note": "Its own record has further notes.", "HSE06": 0.03, "HISS": 0.06, "r²SCAN": 0.02}]}, {"quantity": "the classical barrier to capturing a hole, in eV, where the level is in the gap and the curves give one under 2.5", "methods_and_checks": ["DFT, in supercells of 120 to 224 sites, with the screened hybrid HSE06, r²SCAN with 1/ε∞ of exact exchange (DD-r²SCAN), the middle-range hybrid HISS and plain r²SCAN. Each has its own band edges and its own curves, along the line between the two charges' minima. A small v is a vacancy. These missed their lab check: half of 16 in HSE06 were 0.12 to 2.3 eV where the measured activation energy is under 0.09, so a high one doesn't show that the real capture is slow."], "members": [{"member": "(+1/0)", "note": "Its own record has further notes.", "HSE06": 0.03, "r²SCAN": 0.0}, {"member": "(0/-1)", "note": "Its own record has further notes."}, {"member": "(-1/-2)", "note": "Its own record has further notes. HSE06's, DD-r²SCAN's, HISS's and r²SCAN's rest on an extended curve."}, {"member": "(-2/-3)", "note": "Its own record has further notes. HSE06's is over 2.5."}, {"member": "(-3/-4)", "note": "Its own record has further notes. HSE06's is over 2.5."}]}]}